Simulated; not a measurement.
{"formula": "La8Ag2Sn", "space_group": "C2/m", "property": "optical response and colour of a metal", "method": {"name": "r²SCAN", "program": "dft", "known_error": "In our tests on 21 metals, its reflectance near 633 nm missed the measured one by 4 percentage points in the median, but by 19 to 28 in copper, TiN and AuAl₂, and in an earlier test by 38 in VN."}, "notes": ["The spectrum is that of independent particles, without local fields or spin–orbit coupling. The free electrons' damping isn't calculated, but taken as 0.1 eV. The transitions between bands are smeared by 0.1 eV, and their lifetimes, which would smooth peaks and dips, are left out.", "A reflectance is a flat surface's at normal incidence, and the colour is that of its mirror reflection in daylight. They and ε are means over polarisations. The film is free-standing and has that mean ε, and the sunlight is AM1.5G. The sphere is far smaller than the wavelength, and a value for a range is a mean over photon energy.", "r²SCAN misplaces the f levels of La, so the transitions from or to them are unreliable.", "The lowest plasmon is taken as the first energy at which ε₁ rises through zero with an ε₂ under 2, or under 5 if that zero is sharp. The strongest peak of energy loss can lie far higher. Over 8 eV ε₁ often grazes zero, so the plasmon can be many eV wide, and another zero could have counted. Its energy hasn't been tested against measurement."], "values": {"unscreened_plasma_energy_of_free_electrons_eV": 2.45, "least_unscreened_plasma_energy_over_polarisations_eV": 1.94, "polarisation_of_plasmon_and_onset": "in the direction in which the crystal conducts best", "lowest_plasmon_eV": 10.69, "interband_onset_eV": null, "reflectance_percent": {"450 nm": 58, "550 nm": 64, "633 nm": 65, "650 nm": 65}, "permittivity_at_633_nm": {"ε1": -10, "ε2": 19}, "interband_ε2": {"0.5 eV": 89, "0.75 eV": 62, "1 eV": 48, "1.25 eV": 42, "1.5 eV": 32, "2 eV": 18, "3 eV": 9.3, "5 eV": 4.6}, "plasmonic_quality_−ε1/ε2_at_633_nm": 0.53, "colour_CIELAB": {"L*": 84, "a*": -1, "b*": 6, "C*": 6}, "sunlight_absorbed_by_an_opaque_piece_percent": 34, "daylight_through_a_10_nm_film_percent": 26, "width_of_hyperbolic_range_eV": 0.0, "absorption_of_a_small_sphere_in_water_um2_per_um3": {"400 to 700 nm": 20, "700 to 1350 nm": 3.9}, "mean_interband_ε2_from_800_to_2500_nm": 52}, "structure": {"cell": {"a": 18.245, "b": 5.13, "c": 8.364, "beta": 115.33}, "sites": [["La", "4i", 0.0884, 0, 0.4562], ["La", "4i", 0.1799, 0, 0.9694], ["La", "4i", 0.3223, 0, 0.7247], ["La", "4i", 0.4589, 0, 0.2355], ["Ag", "4i", 0.3101, 0, 0.3428], ["Sn", "2a", 0, 0, 0]], "relaxed_in": "r²SCAN", "starting_structure": "a calculated one from the Alexandria database"}, "ground_state": {"method": "r²SCAN", "program": "dft", "energy_above_hull_meV_per_atom": 30, "magnetic_order": "none"}, "notes_on_the_results": {"notes": ["The free electrons' plasma energy is 2.45 eV (2.8 along b, 2.5 at 41° from c and 1.9 at 16° from a). The plasmon is given for light polarised in the direction in which the crystal conducts best. That polarisation's ε₁ first rises through zero at 0.97 eV, but with an ε₂ of 45 that is too damped to count as a plasmon. The lowest zero that is sharp, or has little loss, is the plasmon at 10.69 eV.", "For light polarised in the direction in which the crystal conducts best, the ε₂ of the transitions between bands is already over 1 at 0.3 eV, the lowest energy that is looked at, so no onset is given. A clear window, in which it stays under 1 just above the plasmon, is looked for only where the plasmon lies under 5 eV.", "At 633 nm, depending on the polarisation, the reflectance runs from 62 to 69%, a contrast of 7 points.", "The absorption of a small sphere of it in water has no strong, clear peak between 0.5 and 5 eV, but rises to 109 μm² per μm³ by 5 eV. The sphere's plasmon needs ε₁ near −3.5 and a small ε₂.", "From 0.3 eV, the lowest energy that is looked at, to 0.45 eV, ε₁ is negative for one polarisation and positive for another, and that is the widest of several such stretches. But to count as hyperbolic it has to be larger in size than ε₂ in both, and no such range is 0.05 eV wide. Within that stretch it comes nearest at 0.30 eV, where ε is −50 + 152i along b and 25 + 170i at 11° from a."]}, "run_times": {"this_property": ["r²SCAN single point with independent-particle optics (11 atoms, 200 k-points, 100-point k-mesh for the optics, 263 bands, k·p interpolation between the k-points): 75 s on 16 vCPUs (AMD EPYC)."]}}